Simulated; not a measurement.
{"property": "binding energies and charge levels of a defect pair", "host": "monoclinic HfO₂", "formula": "HfO2", "space_group": "P2_1/c", "defect": "S on a site of O next to Si on a site of Hf", "symbol": "S_O–Si_Hf", "method": "The defects' values and the gaps are calculated by DFT, and not measured. The main ones are the hybrid HSE06's, with PBE0's and r²SCAN's beside them where those were obtained. The program is the DFT code, a plane-wave PAW code, at 420 eV, with one mean-value k-point in each supercell. In every functional the cell is held at r²SCAN's lattice, and the host's sites and the distances between them are r²SCAN's. At each charge r²SCAN relaxed many starts in the small cell (sites, bonds made or broken, spins and random moves), and the best of those in the main cell. HSE06 then relaxed the best few at the charges that might be stable, with further starts where a carrier might settle on one atom. PBE0, whose gap is wider, relaxed HSE06's lowest states again. Charged cells have Kumagai and Oba's correction (Phys. Rev. B 89, 195205), by our own code, with the static permittivity. Band edges are the perfect crystal's in the same functional, a hybrid's from a coarse mesh plus r²SCAN's change to a fine one, and they aren't shifted to the measured gap. As a check of the size, r²SCAN's lowest structures were relaxed again in the large cell. There is no spin–orbit coupling, dispersion term or vibrational energy. Each run's spin is collinear and fixed. Open shells with no net spin were tried only on dangling bonds in a covalent crystal, or where some moments had turned over by themselves. Holes on separate anions were mostly tried only with parallel spins, so their net spin is undecided.", "known_error": "Against 60 measured levels of pairs, most of them in Si and none a deep one in an oxide, this method's HSE06 missed by 0.09 eV on average and by at most 0.42, so close levels or spins may be in the wrong order, and 14 of the 60 came out metastable or at or beyond a band's edge. Against 18 measured binding energies HSE06 missed by 0.21 eV on average and by at most 0.74, nearly always binding too strongly. Other functionals' values weren't checked against measurements. Levels in wide-gap oxides and nitrides are probably less sure, since they move with the share of exact exchange. The large cell moved about 95% of r²SCAN's levels and bindings by 0.09 eV or less, though it tends to move a layered host's further. Searching 61 defects again, with three times the random moves, found a lower state in HSE06 for 5 of them, by 0.2 to 0.5 eV, and at 7 of 183 stable charges.", "definitions": "The two parts are nearest neighbours of their kinds of site, except where an atom has left its site and joins them, and an interstitial lies beside its partner or on an atom beside it. A binding energy is the separate parts' energy less the pair's, so it's positive where they attract. At a fixed charge the parts share it in the cheapest way that their counted states allow, which may leave a hole (h⁺) or an electron (e⁻) to the crystal. At a given Fermi level each has its own stable charge, and electrons come and go at that level. A neutral defect is the lowest of its neutral state and its charged ones with their carriers given to the crystal, at the band's edge or self-trapped. Each charge has the lowest sites, shape and spin that were found for it, so a level may join states on unlike sites. Levels are thermodynamic. Stable charges, structures and unlabelled values are HSE06's. A level at or just beyond an edge is of a localised state, and may lie inside the real gap, above all where HSE06's is too narrow. Another functional's values are for the same charges, from its own valence band, and may lie outside its own gap. They're left out where no such state was obtained in it, or its lowest isn't counted. A state isn't counted if a carrier has over 30% of its weight spread on the far half of the atoms, so shallow, hydrogen-like levels are missing, and such a donor or acceptor shows as charged across the gap. Nor is one in which the host breaks down at an extreme charge, by joining its anions with more holes than the parts bring or by further atoms leaving their sites, though most that have a milder charge's shape do count, as do most pairs with v_O at +2. Such states weren't searched in full. A state's energy is its cell's less the perfect cell's, with its electrons exchanged at the valence band's top and no reservoir for its atoms. Its nearest atoms are in Å from its middle. An atom's moment is the spin in its share of the cell, which can be a neighbour's dangling bond's. A small v is a vacancy.", "notes_with_values_in_HSE06_unless_they_name_another_method": ["Some of these results are doubtful; see the notes after them."], "band_gap_eV": {"HSE06": 5.69, "PBE0": 6.45, "r2SCAN": 4.59}, "binding_energies": {"at_fixed_charge": [{"reaction": "S_O(+8) + Si_Hf(0) → S_O–Si_Hf(+8)", "doubt": "Undecided, since in HSE06 it would move by -1.4 eV with the rearranged states that aren't counted.", "binding_eV": {"HSE06": 3.41, "PBE0": 3.43, "r2SCAN": 3.31, "r2SCAN_in_the_large_cell": 3.02}}, {"reaction": "S_O(+4) + Si_Hf(0) → S_O–Si_Hf(+4)", "binding_eV": {"HSE06": 3.62, "PBE0": 3.63, "r2SCAN": 3.51, "r2SCAN_in_the_large_cell": 3.42}}, {"reaction": "S_O(0) + Si_Hf(0) → S_O–Si_Hf(0)", "binding_eV": {"HSE06": 2.07, "PBE0": 2.06, "r2SCAN": 1.98, "r2SCAN_in_the_large_cell": 1.97}}, {"reaction": "S_O(0) + Si_Hf(-2) → S_O–Si_Hf(-2)", "binding_eV": {"HSE06": 1.05, "PBE0": 1.05, "r2SCAN": 1.05, "r2SCAN_in_the_large_cell": 1.05}}], "by_fermi_level_in_HSE06": [{"fermi_level": "the host's own trapped hole's", "reaction": "S_O(+8) + Si_Hf(+1) + e⁻ → S_O–Si_Hf(+8)", "doubt": "Undecided, since in HSE06 it would move by -0.8 eV with the rearranged states that aren't counted.", "binding_eV": {"HSE06": 2.82}}, {"fermi_level": "mid-gap", "reaction": "S_O(0) + Si_Hf(0) → S_O–Si_Hf(0)", "binding_eV": {"HSE06": 2.07}}, {"fermi_level": "the conduction band's bottom", "reaction": "S_O(-1) + Si_Hf(-2) → S_O–Si_Hf(-2) + e⁻", "binding_eV": {"HSE06": 0.93}}], "between_neutral_defects_in_HSE06": {"binding_eV": {"HSE06": 2.07}, "with_their_carriers_in_the_crystal": []}}, "stable_charges_in_HSE06": [8, 4, 0, -2], "charge_transition_levels": [{"transition": "(+8/+4)", "above_valence_band_eV": {"HSE06": 0.66, "PBE0": 1.05, "r2SCAN": -0.11, "r2SCAN_in_the_large_cell": -0.12}, "below_conduction_band_in_HSE06_eV": 5.02}, {"transition": "(+4/0)", "above_valence_band_eV": {"HSE06": 2.13, "PBE0": 2.52, "r2SCAN": 1.33, "r2SCAN_in_the_large_cell": 1.33}, "below_conduction_band_in_HSE06_eV": 3.56}, {"transition": "(0/-2)", "above_valence_band_eV": {"HSE06": 5.36, "PBE0": 5.75, "r2SCAN": 4.58, "r2SCAN_in_the_large_cell": 4.59}, "below_conduction_band_in_HSE06_eV": 0.33}], "levels_of_metastable_charges_between": [{"transition": "(+8/+7)", "above_valence_band_eV": {"HSE06": 1.83, "r2SCAN": 0.84}, "below_conduction_band_in_HSE06_eV": 3.86}, {"transition": "(+6/+5)", "above_valence_band_eV": {"HSE06": 1.28, "r2SCAN": 0.29}, "below_conduction_band_in_HSE06_eV": 4.41}, {"transition": "(+4/+3)", "above_valence_band_eV": {"HSE06": 3.37, "r2SCAN": 2.36}, "below_conduction_band_in_HSE06_eV": 2.31}, {"transition": "(+3/+2)", "above_valence_band_eV": {"HSE06": 1.05, "r2SCAN": 0.39}, "below_conduction_band_in_HSE06_eV": 4.64}, {"transition": "(+2/+1)", "above_valence_band_eV": {"HSE06": 2.73, "r2SCAN": 1.84}, "below_conduction_band_in_HSE06_eV": 2.96}, {"transition": "(+1/0)", "above_valence_band_eV": {"HSE06": 1.37, "r2SCAN": 0.74}, "below_conduction_band_in_HSE06_eV": 4.32}, {"transition": "(0/-1)", "above_valence_band_eV": {"HSE06": 5.44, "r2SCAN": 4.56}, "below_conduction_band_in_HSE06_eV": 0.25}, {"transition": "(-1/-2)", "above_valence_band_eV": {"HSE06": 5.27, "r2SCAN": 4.59}, "below_conduction_band_in_HSE06_eV": 0.41}], "parts_alone": {"S_O": {"stable_charges_in_HSE06": [8, 6, 4, 2, 0, -1], "charge_transition_levels": [{"transition": "(+8/+6)", "above_valence_band_eV": {"HSE06": 0.42, "PBE0": 0.8, "r2SCAN": -0.34, "r2SCAN_in_the_large_cell": -0.28}, "below_conduction_band_in_HSE06_eV": 5.27}, {"transition": "(+6/+4)", "above_valence_band_eV": {"HSE06": 1.02, "PBE0": 1.39, "r2SCAN": 0.22, "r2SCAN_in_the_large_cell": 0.23}, "below_conduction_band_in_HSE06_eV": 4.67}, {"transition": "(+4/+2)", "above_valence_band_eV": {"HSE06": 1.46, "PBE0": 1.84, "r2SCAN": 0.67, "r2SCAN_in_the_large_cell": 0.69}, "below_conduction_band_in_HSE06_eV": 4.22}, {"transition": "(+2/0)", "above_valence_band_eV": {"HSE06": 2.02, "PBE0": 2.41, "r2SCAN": 1.23, "r2SCAN_in_the_large_cell": 1.24}, "below_conduction_band_in_HSE06_eV": 3.66}, {"transition": "(0/-1)", "above_valence_band_eV": {"HSE06": 5.57, "PBE0": 5.98, "r2SCAN": 4.71}, "below_conduction_band_in_HSE06_eV": 0.12}], "levels_of_metastable_charges_between": [{"transition": "(+8/+7)", "above_valence_band_eV": {"HSE06": 1.33, "r2SCAN": 0.43}, "below_conduction_band_in_HSE06_eV": 4.35}, {"transition": "(+6/+5)", "above_valence_band_eV": {"HSE06": 1.72, "r2SCAN": 0.73}, "below_conduction_band_in_HSE06_eV": 3.97}, {"transition": "(+5/+4)", "above_valence_band_eV": {"HSE06": 0.32, "r2SCAN": -0.29}, "below_conduction_band_in_HSE06_eV": 5.37}, {"transition": "(+4/+3)", "above_valence_band_eV": {"HSE06": 2.04, "PBE0": 2.42, "r2SCAN": 1.09, "r2SCAN_in_the_large_cell": 1.15}, "below_conduction_band_in_HSE06_eV": 3.64}, {"transition": "(+3/+2)", "above_valence_band_eV": {"HSE06": 0.88, "PBE0": 1.25, "r2SCAN": 0.25, "r2SCAN_in_the_large_cell": 0.24}, "below_conduction_band_in_HSE06_eV": 4.8}, {"transition": "(+2/+1)", "above_valence_band_eV": {"HSE06": 2.51, "PBE0": 2.9, "r2SCAN": 1.58, "r2SCAN_in_the_large_cell": 1.61}, "below_conduction_band_in_HSE06_eV": 3.18}, {"transition": "(+1/0)", "above_valence_band_eV": {"HSE06": 1.54, "PBE0": 1.92, "r2SCAN": 0.88, "r2SCAN_in_the_large_cell": 0.87}, "below_conduction_band_in_HSE06_eV": 4.15}]}, "Si_Hf": {"stable_charges_in_HSE06": [1, 0, -1, -2], "charge_transition_levels": [{"transition": "(+1/0)", "above_valence_band_eV": {"HSE06": 0.7, "PBE0": 1.07, "r2SCAN": 0.11, "r2SCAN_in_the_large_cell": 0.09}, "below_conduction_band_in_HSE06_eV": 4.99}, {"transition": "(0/-1)", "above_valence_band_eV": {"HSE06": 4.7, "PBE0": 5.1, "r2SCAN": 3.89, "r2SCAN_in_the_large_cell": 3.93}, "below_conduction_band_in_HSE06_eV": 0.98}, {"transition": "(-1/-2)", "above_valence_band_eV": {"HSE06": 4.99, "PBE0": 5.39, "r2SCAN": 4.33, "r2SCAN_in_the_large_cell": 4.33}, "below_conduction_band_in_HSE06_eV": 0.69}]}}, "states": [{"method": "HSE06", "charge": 8, "stable_for_fermi_levels_eV": [0.0, 0.66], "net_spin_μB": 0, "structure": "One O lies between the sites, with 1 S at 1.46 Å, 1 Hf at 2.26 Å and 5 O at 2.33 to 2.79 Å. One Si lies between the sites, with 4 O at 1.60 to 1.68 Å. One S lies between the sites, with 4 O at 1.45 to 1.53 Å and 3 Hf at 2.85 to 3.35 Å. A 7-fold site of Hf is empty, 1.56 Å from the O, 1.73 Å from the Si and 1.58 Å from the S. A 4-fold site of O is empty, 1.40 Å from the O, 3.47 Å from the Si and 2.35 Å from the S. A 4-fold site of O is empty, 1.28 Å from the O, 3.56 Å from the Si and 1.66 Å from the S. Of the host's other atoms, these have drawn apart: O–Hf from 2.16 to 3.30 Å.", "energy_eV": {"HSE06": 14744.074}, "of_which_Kumagai_Oba_correction_eV": 4.289, "nearest_atoms": ["O -0.62 0.43 -0.14", "Si 0.95 -2.18 0.00", "S 0.54 1.05 0.50", "O 1.60 1.16 -0.49", "O 1.01 0.37 1.71", "O -0.04 2.35 1.03", "O 2.33 -1.45 0.35", "O -0.20 -2.17 1.16", "O 0.05 -1.91 -1.34", "O 1.56 -3.71 -0.34", "Hf -1.87 2.27 -0.56", "Hf -1.26 -1.01 -3.11", "Hf -2.12 -1.02 2.31", "Hf 1.17 1.87 -2.69", "O -0.15 0.65 -3.96", "O -1.32 0.54 3.56", "O -0.07 3.11 -1.41", "Hf 0.23 1.87 3.21", "O -3.31 0.97 -0.69", "O -3.66 0.20 1.96", "Hf -1.72 -3.18 -0.39", "O 2.78 -2.45 -2.21", "O -2.69 -1.60 0.42", "Hf 3.69 -3.08 -0.40", "O -2.89 0.13 -3.22", "Hf 1.06 -3.50 -2.64"], "next_state_found": {"method": "HSE06", "higher_by_eV": {"HSE06": 0.57}, "net_spin_μB": 0, "structure": "One O lies between the sites, with 1 S at 1.45 Å, 7 O at 2.37 to 2.99 Å, 1 Hf at 2.42 Å and 1 Si at 2.82 Å. One S lies between the sites, with 4 O at 1.44 to 1.54 Å and 3 Hf at 3.23 to 3.31 Å. One Si lies between the sites, with 4 O at 1.60 to 1.66 Å and 1 Hf at 2.79 Å. A 7-fold site of Hf is empty, 1.27 Å from the O, 1.02 Å from the S and 1.77 Å from the Si. A 4-fold site of O is empty, 1.63 Å from the O, 2.49 Å from the S and 3.44 Å from the Si. A 4-fold site of O is empty, 1.21 Å from the O, 2.17 Å from the S and 3.51 Å from the Si. Of the host's other atoms, these have drawn apart: Hf–O from 2.04 to 3.04 Å."}}, {"method": "HSE06", "charge": 7, "stable_for_fermi_levels_eV": null, "net_spin_μB": 1, "structure": "One O lies between the sites, with 1 S at 1.49 Å, 1 Hf at 2.23 Å and 6 O at 2.42 to 2.86 Å. One Si lies between the sites, with 4 O at 1.60 to 1.69 Å. One S lies between the sites, with 3 O at 1.48 to 1.49 Å and 4 Hf at 2.89 to 3.21 Å. A 7-fold site of Hf is empty, 1.53 Å from the O, 1.73 Å from the Si and 1.62 Å from the S. A 4-fold site of O is empty, 1.50 Å from the O, 3.47 Å from the Si and 2.38 Å from the S. A 4-fold site of O is empty, 1.20 Å from the O, 3.56 Å from the Si and 1.93 Å from the S. Its largest moments, in μB, are 0.40 on S, 0.14 on O, 0.13 on O, 0.12 on O and 0.11 on O.", "energy_eV": {"HSE06": 14745.902}, "of_which_Kumagai_Oba_correction_eV": 3.309}, {"method": "HSE06", "charge": 6, "stable_for_fermi_levels_eV": null, "net_spin_μB": 0, "structure": "One O lies between the sites, with 1 S at 1.50 Å, 2 Hf at 2.21 to 2.38 Å and 4 O at 2.30 to 2.74 Å. One S lies between the sites, with 3 O at 1.50 to 1.52 Å, 1 Si at 2.20 Å and 2 Hf at 2.79 to 3.21 Å. One Si lies 0.85 Å from a 7-fold site of Hf, with 4 O at 1.65 to 1.70 Å and 1 S at 2.20 Å. A 3-fold site of O is empty, 1.84 Å from the O, 2.35 Å from the S and 4.55 Å from the Si. A 3-fold site of O is empty, 1.01 Å from the O, 1.58 Å from the S and 2.75 Å from the Si. The two empty sites are 2.79 Å apart.", "energy_eV": {"HSE06": 14745.575}, "of_which_Kumagai_Oba_correction_eV": 2.343}, {"method": "HSE06", "charge": 5, "stable_for_fermi_levels_eV": null, "net_spin_μB": 1, "structure": "One S lies 0.99 Å from a 7-fold site of Hf, with 2 O at 1.49 to 1.51 Å, 1 Si at 2.46 Å and 2 Hf at 2.84 to 3.31 Å. One Si lies between the sites, with 5 O at 1.72 to 1.81 Å, 1 S at 2.46 Å and 2 Hf at 2.73 to 2.80 Å. A 3-fold site of O is empty, 1.52 Å from the S and 3.32 Å from the Si. Those two atoms are 2.46 Å apart. Its largest moments, in μB, are 0.47 on S, 0.14 on O and 0.13 on O.", "energy_eV": {"HSE06": 14746.852}, "of_which_Kumagai_Oba_correction_eV": 1.614}, {"method": "HSE06", "charge": 4, "stable_for_fermi_levels_eV": [0.66, 2.13], "net_spin_μB": 0, "structure": "One S lies 0.97 Å from a 7-fold site of Hf, with 2 O at 1.55 to 1.58 Å, 1 Si at 2.26 Å and 2 Hf at 2.73 to 3.33 Å. One Si lies between the sites, with 5 O at 1.74 to 1.83 Å, 1 S at 2.26 Å and 2 Hf at 2.77 to 2.82 Å. A 3-fold site of O is empty, 1.48 Å from the S and 3.15 Å from the Si. Those two atoms are 2.26 Å apart.", "energy_eV": {"HSE06": 14746.734}, "of_which_Kumagai_Oba_correction_eV": 0.908, "nearest_atoms": ["S -0.46 0.54 -0.13", "Si 1.73 0.17 0.28", "O -0.80 1.76 0.75", "O -0.41 1.09 -1.60", "O 1.29 -1.03 1.46", "O 2.06 1.45 -0.85", "O 1.74 1.32 1.61", "O 1.59 -1.08 -1.04", "O 3.47 -0.39 0.14", "Hf -2.55 -2.37 0.64", "O -3.37 -1.20 -0.99", "Hf -2.17 -0.04 -2.19", "O -1.61 -1.42 2.27", "O -0.84 -1.48 -2.67", "O -0.69 -3.18 0.75", "Hf 2.73 -2.39 0.62", "Hf 3.14 -0.02 -2.16", "O -3.07 1.49 -0.86"], "next_state_found": {"method": "HSE06", "higher_by_eV": {"HSE06": 0.59}, "net_spin_μB": 0, "structure": "One Si lies between the sites, with 5 O at 1.73 to 1.86 Å, 1 S at 2.28 Å and 2 Hf at 2.78 to 2.84 Å. One S lies between the sites, with 2 O at 1.54 to 1.58 Å, 1 Si at 2.28 Å and 2 Hf at 2.89 to 3.10 Å. A 7-fold site of Hf is empty, 1.25 Å from the Si and 1.05 Å from the S. A 3-fold site of O is empty, 3.00 Å from the Si and 1.38 Å from the S. The two empty sites are 2.04 Å apart. Those two atoms are 2.28 Å apart."}}, {"method": "HSE06", "charge": 3, "stable_for_fermi_levels_eV": null, "net_spin_μB": 1, "structure": "One Si lies between the sites, with 3 O at 1.60 to 1.62 Å and 1 S at 2.13 Å. One S lies between the sites, with 1 O at 1.62 Å, 1 Si at 2.13 Å and 4 Hf at 2.96 to 3.16 Å. A 3-fold site of O is empty, 2.82 Å from the Si and 1.25 Å from the S. Those two atoms are 2.13 Å apart. Its largest moments, in μB, are 0.48 on S and 0.35 on O.", "energy_eV": {"HSE06": 14750.108}, "of_which_Kumagai_Oba_correction_eV": 0.442}, {"method": "HSE06", "charge": 2, "stable_for_fermi_levels_eV": null, "net_spin_μB": 0, "structure": "One Si lies 0.89 Å from a 7-fold site of Hf, with 3 O at 1.61 to 1.64 Å and 1 S at 2.13 Å. One S lies between the sites, with 1 O at 1.66 Å, 1 Si at 2.13 Å and 4 Hf at 2.91 to 3.04 Å. A 3-fold site of O is empty, 2.71 Å from the Si and 1.07 Å from the S. Those two atoms are 2.13 Å apart.", "energy_eV": {"HSE06": 14751.158}, "of_which_Kumagai_Oba_correction_eV": 0.115}, {"method": "HSE06", "charge": 1, "stable_for_fermi_levels_eV": null, "net_spin_μB": 1, "structure": "One S lies 0.61 Å from a 4-fold site of O, with 1 Si at 2.18 Å, 8 O at 2.35 to 3.04 Å and 3 Hf at 2.57 to 2.76 Å. One Si lies 0.66 Å from a 7-fold site of Hf, with 4 O at 1.66 to 1.82 Å and 1 S at 2.18 Å. Those two atoms are 2.18 Å apart. Its largest moments, in μB, are 0.48 on S and 0.36 on O.", "energy_eV": {"HSE06": 14753.888}, "of_which_Kumagai_Oba_correction_eV": -0.041}, {"method": "HSE06", "charge": 0, "stable_for_fermi_levels_eV": [2.13, 5.36], "net_spin_μB": 0, "structure": "One S lies 0.48 Å from a 4-fold site of O, with 1 Si at 2.20 Å, 3 Hf at 2.50 to 2.61 Å and 8 O at 2.65 to 3.03 Å. One Si lies 0.58 Å from a 7-fold site of Hf, with 4 O at 1.66 to 1.83 Å and 1 S at 2.20 Å. Those two atoms are 2.20 Å apart.", "energy_eV": {"HSE06": 14755.257}, "of_which_Kumagai_Oba_correction_eV": 0, "nearest_atoms": ["S -0.43 -0.68 -0.75", "Si 0.43 0.68 0.75", "O 1.10 1.88 -0.19", "O 0.87 1.10 2.32", "O 1.73 -0.52 0.79", "O -1.18 1.42 1.24", "Hf -1.83 0.09 -2.67", "Hf -2.25 -2.19 0.11", "Hf 0.49 -2.64 -2.21", "O -1.32 1.76 -1.49", "O -1.23 -1.30 1.80", "O -2.90 -1.51 -1.86", "O -0.23 -1.16 -3.59", "Hf 2.56 -0.05 2.69"], "next_state_found": {"method": "HSE06", "higher_by_eV": {"HSE06": 0.09}, "net_spin_μB": 0, "structure": "One Si lies 0.76 Å from a 7-fold site of Hf, with 3 O at 1.61 to 1.64 Å and 1 S at 2.12 Å. One S lies 0.52 Å from a 4-fold site of O, with 1 Si at 2.12 Å, 3 Hf at 2.53 to 2.66 Å and 8 O at 2.69 to 3.12 Å. Those two atoms are 2.12 Å apart."}}, {"method": "HSE06", "charge": -1, "stable_for_fermi_levels_eV": null, "net_spin_μB": 1, "structure": "One Si lies 0.68 Å from a 7-fold site of Hf, with 3 O at 1.66 to 1.70 Å and 1 S at 2.25 Å. One S lies 0.39 Å from a 4-fold site of O, with 1 Si at 2.25 Å, 3 Hf at 2.46 to 2.51 Å and 8 O at 2.72 to 3.06 Å. Those two atoms are 2.25 Å apart. Its largest moments, in μB, are 0.39 on Si and 0.14 on S.", "energy_eV": {"HSE06": 14760.697}, "of_which_Kumagai_Oba_correction_eV": 0.218}, {"method": "HSE06", "charge": -2, "stable_for_fermi_levels_eV": [5.36, 5.69], "net_spin_μB": 0, "structure": "One Si lies between the sites, with 2 O at 1.65 Å, 1 S at 2.17 Å and 1 Hf at 2.69 Å. One S lies 0.45 Å from a 4-fold site of O, with 1 Si at 2.17 Å, 3 Hf at 2.51 to 2.58 Å and 8 O at 2.71 to 3.09 Å. A 7-fold site of Hf is empty, 1.79 Å from the Si and 1.75 Å from the S. Those two atoms are 2.17 Å apart.", "energy_eV": {"HSE06": 14765.971}, "of_which_Kumagai_Oba_correction_eV": 0.594, "nearest_atoms": ["Si 1.14 0.28 -0.19", "S -0.75 -0.71 -0.54", "O 0.80 1.88 0.04", "O 1.40 -0.70 1.12", "O 0.39 1.09 2.86", "O -2.13 1.66 1.84", "Hf -2.21 0.11 -2.41", "O -1.68 -1.30 2.07", "Hf -2.65 -2.16 0.39", "Hf 0.10 -2.67 -1.98", "O 1.18 1.15 -2.65", "O -1.70 1.76 -1.17", "Hf 2.85 0.00 -2.24", "O 1.93 -1.81 -1.81", "O -3.28 -1.47 -1.56", "O -0.61 -1.15 -3.36", "O 3.66 1.52 -0.90", "Hf 2.59 -2.25 0.24"], "next_state_found": {"method": "HSE06", "higher_by_eV": {"HSE06": 0.34}, "net_spin_μB": 0, "structure": "One Si lies 0.68 Å from a 7-fold site of Hf, with 3 O at 1.66 to 1.70 Å and 1 S at 2.26 Å. One S lies 0.38 Å from a 4-fold site of O, with 1 Si at 2.26 Å, 3 Hf at 2.40 to 2.46 Å and 7 O at 2.70 to 3.06 Å. Those two atoms are 2.26 Å apart."}}, {"method": "HSE06", "charge": -3, "stable_for_fermi_levels_eV": null, "net_spin_μB": 1, "structure": "One S lies 0.40 Å from a 3-fold site of O, with 1 Si at 2.28 Å, 2 Hf at 2.36 to 2.49 Å and 6 O at 2.69 to 2.95 Å. One Si lies 0.92 Å from a 7-fold site of Hf, with 2 O at 1.69 to 1.74 Å, 1 S at 2.28 Å and 2 Hf at 2.79 to 2.80 Å. Those two atoms are 2.28 Å apart. Its largest moments, in μB, are 0.32 on Si and 0.17 on Hf.", "energy_eV": {"HSE06": 14772.286}, "of_which_Kumagai_Oba_correction_eV": 1.127}, {"method": "HSE06", "charge": -4, "stable_for_fermi_levels_eV": null, "net_spin_μB": 0, "structure": "One S lies between the sites, with 4 Hf at 2.42 to 2.81 Å, 1 Si at 2.54 Å and 7 O at 2.54 to 2.96 Å. One Si lies between the sites, with 2 O at 1.69 to 1.79 Å, 1 S at 2.54 Å and 2 Hf at 2.68 to 2.79 Å. A 7-fold site of Hf is empty, 2.85 Å from the S and 1.16 Å from the Si. A 3-fold site of O is empty, 1.35 Å from the S and 1.39 Å from the Si. The two empty sites are 2.14 Å apart. Those two atoms are 2.54 Å apart.", "energy_eV": {"HSE06": 14778.228}, "of_which_Kumagai_Oba_correction_eV": 1.847}], "search": {"charges_tried": [-4, -3, -2, -1, 0, 1, 2, 3, 4, 5, 6, 7, 8], "r2SCAN_relaxations_in_the_small_cell": 861, "r2SCAN_relaxations_in_the_main_cell": 99, "HSE06_relaxations": 47}, "host_crystal": {"lattice": "relaxed in r²SCAN", "primitive_cell_Å": ["5.1140 0.0000 -0.0063", "0.0000 5.1815 0.0000", "-0.8642 0.0000 5.2243"], "atoms_Å": ["Hf 0.8923 0.2168 1.5230", "Hf 3.3574 4.9648 3.6950", "Hf 3.7896 2.8075 1.0828", "Hf 0.4602 2.3740 4.1351", "O -0.1845 3.8465 2.7241", "O 4.4343 1.3350 2.4938", "O 4.0022 1.2557 5.1060", "O 0.2476 3.9258 0.1120", "O 1.6318 0.8613 3.4243", "O 2.6180 4.3202 1.7937", "O 2.1859 3.4521 4.4058", "O 2.0639 1.7294 0.8121"], "static_permittivity_in_r2SCAN_xx_yy_zz": [19.8, 18.3, 15.0], "supercells": {"small": {"atoms": 96, "nearest_image_Å": 10.6}, "main": {"atoms": 144, "nearest_image_Å": 12.4, "matrix": [[-1, 2, -1], [1, 2, 1], [2, -1, -1]], "k_point": [0.23, -0.23, -0.208]}, "large": {"atoms": 288, "nearest_image_Å": 15.9}}}, "notes_on_the_results": {"notes_with_values_in_HSE06_unless_they_name_another_method": ["S_O–Si_Hf(+8) has more of the host's atoms off their sites than at 0, so its further carriers may be held by the rearranged host as much as by the defect.", "S_O–Si_Hf(+8) has a charge correction of 4.3 eV, so its energy is less sure.", "S_O–Si_Hf(+8) fits a point charge poorly, so its correction may be off by 0.5 eV, by a rough estimate.", "S_O–Si_Hf(+4) has rearranged so that the S lies 0.97 Å from a site of Hf, so its binding and levels aren't those of a plain pair on nearest sites.", "S_O–Si_Hf(-2) has more electrons than such parts usually hold, near the conduction band, so some may be the host's own.", "S_O(+8) moves, in r²SCAN, by -0.21 eV in the large cell, so its energy isn't converged with the size.", "S_O(+8) has a charge correction of 6.5 eV, so its energy is less sure.", "S_O(+8) fits a point charge poorly, so its correction may be off by 0.3 eV, by a rough estimate.", "S_O(+6) has more of the host's atoms off their sites than at 0, so its further carriers may be held by the rearranged host as much as by the defect.", "S_O(+6) has a charge correction of 3.7 eV, so its energy is less sure.", "S_O(+6) fits a point charge poorly, so its correction may be off by 0.2 eV, by a rough estimate.", "S_O(+6) has a state in which atoms of the host have joined or left their sites, which isn't counted, whether the host or a guest holds the further holes. It would lie under the less positive charges for a Fermi level below 1.60 eV. The state that is given lies 1.44 eV above it.", "Si_Hf(-2) has more electrons than such parts usually hold, near the conduction band, so some may be the host's own.", "The search of S_O–Si_Hf went no further than +8, its own limit, though its parts alone reach +9 in all, so near the valence band a level may be missing and the binding too weak.", "In HSE06 the host traps a hole by itself, 0.10 eV from the band's edge, so a further one that a defect holds no more than 0.05 eV deeper isn't counted."]}, "run_times": ["search of many r²SCAN relaxations, four at a time, in the small cell, 15 runs (96 atoms): 2,120 to 8,364 s each on 16 vCPUs (AMD EPYC).", "r²SCAN relaxation, in the main cell, 108 runs: 79 to 675 s each on 8 vCPUs (AMD EPYC).", "HSE06 band edges, in the primitive cell (12 atoms): 17 s on 32 vCPUs (AMD EPYC).", "r²SCAN band edges, in the primitive cell, 2 runs (12 atoms): 8 to 42 s each on 32 vCPUs (AMD EPYC).", "HSE06 relaxation, in the main cell, 48 runs: 7 to 41 s each on one H100.", "r²SCAN relaxation, in the large cell: 94 s on 32 vCPUs (AMD EPYC).", "r²SCAN relaxation, in the large cell, 4 runs: 7 to 9 s each on one H100.", "PBE0 relaxation, in the main cell, 5 runs: 6 to 8 s each on one H100.", "PBE0 band edges, in the primitive cell (12 atoms): 15 s on 32 vCPUs (AMD EPYC)."]}